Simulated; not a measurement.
{"formula": "Ni0.5Fe0.5MoO4", "space_group": "P2/c", "property": "random alloy", "of": {"alloy": "Ni1-xFexMoO4", "x": 0.5}, "method": {"name": "r²SCAN+U (U = 2.5 eV on Fe, 2.4 eV on Ni and 2.7 eV on Mo) on a special quasirandom cell of 96 atoms, at 0 K and without the entropy of mixing; the gap is HSE06's without spin–orbit coupling, from that cell's highest filled level to its lowest empty one", "program": "The DFT code, and icet 4.0 for the arrangement", "known_error": "In our tests on 44 magnetic insulators of 3d metals, HSE06 missed the measured gap, mostly an edge of absorption, by 0.7 eV on average, and was usually too wide."}, "notes": ["The gap is that of one small arrangement, whose outermost levels may lie on a few atoms, so it can differ in a larger cell.", "In our tests two codes' mixing energies differed by up to 1.3 meV per atom, which here would be 0.03 eV in the interaction parameter.", "r²SCAN+U can choose the wrong magnetic order for an end member, or give one to a crystal that really has none.", "The distances are means over each shared site's 6 nearest atoms in the structure that is given, and leave out any bond that the cell has formed since.", "The formation energy is relative to Fe's fitted energy, Ni's fitted energy, Mo's fitted energy and O₂'s fitted energy."], "caution": "Some of these results are doubtful; see the notes after them.", "values": {"band_gap_eV": 1.46, "mixing_energy_meV_per_atom": 0.1, "interaction_parameter_eV_per_shared_site": 0.001, "formation_energy_eV_per_atom": -1.797, "net_spin_moment_μB_per_atom": 0.0, "mean_sizes_of_spin_moments_in_atomic_spheres_μB": {"Fe": 3.39, "Ni": 1.69}, "density_g_per_cm3": 5.52, "volume_Å3_per_atom": 10.89, "volume_above_vegards_law_percent": 0.1, "mean_lengths_of_the_given_structures_bonds_Å": {"Ni–O": 2.07, "Fe–O": 2.11}}, "structure": {"cell": {"a": 4.669, "b": 5.704, "c": 4.911, "beta": 90.47}, "sites": [[{"Ni": 0.5, "Fe": 0.5}, "2e", 0, 0.1668, 0.25], ["Mo", "2f", 0.5, 0.6859, 0.25], ["O", "4g", 0.2438, 0.1228, 0.9008], ["O", "4g", 0.2825, 0.3918, 0.4354]], "relaxed_in": "r²SCAN+U", "starting_structure": "one between the relaxed NiMoO4 and FeMoO4, both begun in the structure of NiMoO4, which is a calculated one from the Materials Project"}, "ground_state": {"method": "r²SCAN+U", "program": "dft", "energy_above_hull_meV_per_atom": 5}, "notes_on_the_results": {"notes": ["The cell didn't keep the structure that is given, since the atoms of one kind of site moved 0.09 Å together, so its values are those of a distorted form.", "Among measured and predicted phases the hull is of NiMoO4 (P2/c), Fe2Mo3O12 (Pbcn), Fe2O3 (R-3c) and MoO2 (P4_2/mnm), and lies 5 meV per atom below the end members in this structure, from which the mixing energy is taken.", "The cell's spins were started in the antiferromagnetic order that was found for FeMoO4, with its ions' orbitals filled as in the end members. No other start was tried, so a lower state may exist, and a real alloy's spins may be disordered. The mixing energy is taken from each end member's own lowest state, which for NiMoO4 is antiferromagnetic.", "The structure is the supercell's average, in NiMoO4's symmetry, and the atoms lie up to 0.13 Å from its sites. A learned potential took the relaxation's first steps, and DFT finished it."]}, "run_times": {"this_property": ["r²SCAN+U single point, 14 runs: from 7 s (12 atoms, 72 k-points, light settings) to 2.0 min (24 atoms, 150 k-points, spin-polarised) on 4 vCPUs, summing to 5.0 min.", "r²SCAN+U single point, 7 runs (spin-polarised): from 7 s (24 atoms, 45 k-points, light settings) to 14 s (12 atoms, 300 k-points) on 16 vCPUs, summing to 65 s.", "r²SCAN+U relaxation (12 atoms, 72 k-points, spin-polarised, 7 steps): 22 s on 4 vCPUs (Intel Xeon 6975P-C).", "r²SCAN+U single point with band energies, 2 runs (24 atoms, 150 k-points, spin-polarised): 24 s (bands at 91 k-points) and 65 s (bands at 50 k-points) on 16 vCPUs.", "r²SCAN+U single point with band energies (24 atoms, 150 k-points, bands at 30 k-points, spin-polarised): 4 s on one H100 GPU.", "The learned potential PET-OMat, first guess at the structure, which DFT may not use (12 atoms): 8 s on 4 vCPUs (AMD EPYC).", "r²SCAN+U single point, 17 runs: from 7 s (12 atoms, 72 k-points, light settings) to 24 s (24 atoms, 32 k-points, spin-polarised, light settings) on 4 vCPUs (AMD EPYC), summing to 4.7 min.", "r²SCAN+U single point, 8 runs (spin-polarised): from 11 s (12 atoms, 300 k-points) to 18 min (96 atoms, 4×4×4 k-mesh) on 16 vCPUs (AMD EPYC), summing to 19 min.", "r²SCAN+U search for the lowest filling of the orbitals, 2 runs (spin-polarised, light settings): 19 s (24 atoms, 12 k-points) and 2.7 min (12 atoms, 3×3×3 k-mesh) on 4 vCPUs (AMD EPYC).", "r²SCAN+U relaxation, 2 runs (spin-polarised): 12 s (12 atoms, 72 k-points, 7 steps) and 7.1 min (96 atoms, 12 k-points, 5 steps) on 16 vCPUs (AMD EPYC).", "r²SCAN+U single point with band energies, 5 runs (spin-polarised): from 20 s (24 atoms, 150 k-points, bands at 15 k-points) to 25 min (96 atoms, 4×4×4 k-mesh, bands at 36 k-points) on 16 vCPUs (AMD EPYC), summing to 49 min.", "The learned potential PET-OMat, relaxations of the shaken end members, with the choice of their supercell (96 atoms): 39 s on 4 vCPUs (Intel Xeon).", "icet and the learned potential PET-OMat, search for a special quasirandom structure, and its relaxation to start DFT from (96 atoms): 34 s on 4 vCPUs (Intel Xeon).", "r²SCAN+U relaxation, unconverged, 2 runs (96 atoms, 12 k-points, spin-polarised): 17 min (7 steps) and 18 min (6 steps) on 16 vCPUs (AMD EPYC).", "HSE06 single point with band energies, 2 runs (96 atoms, 8 k-points, bands at 1 k-point, spin-polarised): 6.6 to 7.3 min each on 32 vCPUs (AMD EPYC).", "PBEsol+U single point (96 atoms, 8 k-points, spin-polarised): 1.7 min on 16 vCPUs (AMD EPYC).", "PBEsol+U search for the lowest filling of the orbitals, with its SCF unconverged (96 atoms, 8 k-points, spin-polarised, light settings): 11 min on 16 vCPUs (AMD EPYC).", "Together these used 42 vCPU-hours and 4 s of an H100.", "Its runs, timed or not, include those on its pure end members."]}}